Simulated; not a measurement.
{"formula": "K3Mo2O7Br", "space_group": "P6_3/mmc", "property": "electronic permittivity and Born charges", "method": {"name": "HSE06 perturbation theory, with the ions held, on the structure from r²SCAN", "program": "dft", "known_error": "In our tests of HSE06 on 19 crystals without moments, the electronic permittivity was typically 2% from the measured one, and at worst 35% too low."}, "notes": ["The indices and the reflectance, at normal incidence, hold well below the gap and above the vibrations, and the polarisability is by Clausius and Mossotti's relation. A single permittivity is a mean over directions, and the single index and the reflectance follow from the mean electronic permittivity. The principal indices are listed lowest first, and the birefringence is their spread.", "Tensors have x along a and y in the plane of a and b, and a Born tensor is that of the atom at its site's listed position, with a row for each direction of the field. An element's sites are numbered in the structure's order.", "The structure's stability wasn't tested in HSE06.", "The remaining notes are on the crystal's structure and ground state.", "In a wide-gap oxide of Ti, V, Nb, Ta, Mo or W, the gap in r²SCAN is typically 0 to 15% below the measured edge of absorption, by our tests."], "structure": {"cell": {"a": 5.997, "c": 15.626}, "sites": [["K", "2c", "1/3", "2/3", 0.25], ["K", "4f", "1/3", "2/3", 0.5409], ["Mo", "4e", 0, 0, 0.13], ["O", "2b", 0, 0, 0.25], ["O", "12k", 0.157, 0.314, 0.0917], ["Br", "2d", "1/3", "2/3", 0.75]], "relaxed_in": "r²SCAN", "starting_structure": "a calculated one from the Materials Project"}, "values": {"electronic_permittivity": 2.8, "refractive_index": 1.67, "principal_refractive_indices": [1.664, 1.664, 1.69], "birefringence": 0.026, "reflectance_below_the_gap": 0.063, "electronic_polarisability_Å3_per_formula_unit": 21.8, "electronic_permittivity_tensor": [[2.77, 0, 0], [0, 2.77, 0], [0, 0, 2.85]], "born_charges_e": [{"site": "K1", "mean": 1.21, "tensor": [[1.4, 0, 0], [0, 1.4, 0], [0, 0, 0.84]]}, {"site": "K2", "mean": 1.35, "tensor": [[1.26, 0, 0], [0, 1.26, 0], [0, 0, 1.53]]}, {"site": "Mo", "mean": 3.96, "tensor": [[3.68, 0, 0], [0, 3.68, 0], [0, 0, 4.53]]}, {"site": "O1", "mean": -2.2, "tensor": [[-0.81, 0, 0], [0, -0.81, 0], [0, 0, -4.98]]}, {"site": "O2", "mean": -1.43, "tensor": [[-0.76, 0, 0], [0, -2.34, 0.52], [0, 0.59, -1.17]]}, {"site": "Br", "mean": -1.08, "tensor": [[-1.15, 0, 0], [0, -1.15, 0], [0, 0, -0.95]]}]}, "ground_state": {"method": "r²SCAN", "program": "dft", "energy_above_hull_meV_per_atom": 12, "magnetic_order": "none"}, "run_times": {"this_property": ["HSE06 single point (26 atoms, 9 k-points): 12 s on 16 vCPUs (AMD EPYC).", "HSE06 DFPT permittivity and Born charges with their ground state (26 atoms, 9 k-points, further k-points of its own for the field's response): 72 s on 32 vCPUs (Intel Xeon).", "Together these used 42 vCPU-minutes."]}}